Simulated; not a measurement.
{"formula": "Li7Sn2", "space_group": "Cmmm", "property": "Mössbauer parameters", "of": {"nucleus": "119Sn"}, "method": {"name": "r²SCAN", "program": "dft", "known_error": "In our tests its isomer shifts missed 27 measured ones by 0.12 mm/s on average, and its splittings were typically a quarter off, and too large for tin(II)."}, "notes": ["The parameters are for atoms at rest. Velocities are for the γ ray of 23.87 keV. The splitting has the sign of eQVzz, for the excited level's tabulated quadrupole moment Q of −132 mb (Stone, IAEA, INDC(NDS)-0833, 2021). A site's number counts its element's sites in the structure's order.", "The isomer shift is against CaSnO₃ or SnO₂, from the density at the nucleus by a straight line that is fitted to the measured shifts of 27 sites. How well it ranks similar crystals hasn't been tested.", "Spin–orbit coupling is left out, which can move the gradients at and beside Sn. In our tests it moved some heavy elements' by next to nothing, and Bi's in Bi₂Se₃ by over half."], "values": {"sites": {"Sn1": {"isomer_shift_mm_per_s": 1.86, "quadrupole_splitting_mm_per_s": -1.48, "Vzz_1e21_V_per_m2": 17.5, "asymmetry": 0.33, "Vzz_axis": "along a (towards a neighbouring Sn)"}, "Sn2": {"isomer_shift_mm_per_s": 1.72, "quadrupole_splitting_mm_per_s": -0.35, "Vzz_1e21_V_per_m2": 4.12, "asymmetry": 0.36, "Vzz_axis": "along b"}}, "mean_isomer_shift_mm_per_s": 1.79}, "structure": {"cell": {"a": 9.786, "b": 13.825, "c": 4.713}, "sites": [["Li", "2a", 0, 0, 0], ["Li", "2c", 0.5, 0, 0.5], ["Li", "4g", 0.3443, 0, 0], ["Li", "4j", 0, 0.1737, 0.5], ["Li", "8p", 0.186, 0.1582, 0], ["Li", "8q", 0.1576, 0.3399, 0.5], ["Sn", "4h", 0.1617, 0, 0.5], ["Sn", "4i", 0, 0.3186, 0]], "relaxed_in": "r²SCAN", "starting_structure": "a measured one from the Crystallography Open Database"}, "ground_state": {"method": "r²SCAN", "program": "dft", "energy_above_hull_meV_per_atom": 3, "magnetic_order": "none"}, "notes_on_the_results": {"notes": ["By Löwdin's projections, Sn1's valence shell holds 1.54 s and 3.91 p electrons, of which the p orbital along the axis of Vzz holds 1.04 electrons, and the two across it 1.43 each on average; Sn2's valence shell holds 1.52 s and 4.27 p electrons, of which the p orbital along the axis of Vzz holds 1.40 electrons, and the two across it 1.44 each on average. These counts move charge from anions to cations, so they compare only between sites with like neighbours, and to about 0.03 electron. In our tests such counts followed large changes of a gradient, but not always those of about 10%. In a few test crystals an s electron was worth about +3.6 mm/s of shift, and a p electron −0.4."]}, "run_times": {"this_property": ["r²SCAN single point with electric field gradients, 2 runs (18 atoms): 10 s (600 k-points) and 10 s (288 k-points) on 16 vCPUs (AMD EPYC).", "r²SCAN single point (18 atoms, 288 k-points): 13 s on 16 vCPUs (AMD EPYC).", "Together these used 8.8 vCPU-minutes."]}}